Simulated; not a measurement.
{"formula": "Rb2Cu3CoF12", "space_group": "C2/m", "property": "magnetic ground state among collinear orders", "method": {"name": "r²SCAN+U (U = 2.3 eV on Co)", "program": "dft", "known_error": "On oxides and halides with a U in our tests, it told rightly whether a magnet has a net moment or is an antiferromagnet in 158 of 184, missed measured ordered moments by 0.3 μB on average, and gave an order to 10 of 11 that really have none. Its competing phases and elements may have used any of our builds. Put on one zero, their energies agreed within 0.13 meV per atom in nine of ten, but about one magnetic run in fifty ended in another state."}, "notes": ["The moments are spins alone, and a site's is that within a sphere whose radius is about 0.4 of its atom's shortest bond.", "A label such as Cu1 counts that element's sites, in the structure's order.", "The polarisation is averaged over about 0.1 eV.", "With a U, an order of the d orbitals can distort a crystal far more than it really does."], "caution": "Some of these results are doubtful; see the notes after them.", "values": {"magnetic_order": "ferrimagnetic", "kind_of_order_is_decided_in_this_method": true, "net_moment_μB_per_formula_unit": 2.0, "magnetisation_T": 0.089, "site_moments_μB": {"Cu1": 0.76, "Cu2": -1.01, "Co": 3.04, "F1": 0.15, "F2": -0.11}, "spin_polarisation_at_fermi_level_percent": 100, "whole_band_gap_of_the_insulating_spin_eV": 0.86, "list_of_orders": [{"order": "parallel spins on Co with Cu2 opposed", "energy_meV_per_magnetic_atom": -66}, {"order": "parallel spins on Co with Cu1 and Cu2 opposed", "energy_meV_per_magnetic_atom": -25}, {"order": "parallel spins on Co with Cu1 opposed", "energy_meV_per_magnetic_atom": -23}, {"order": "spins opposed in all of the Co–Co pairs at 7.07 Å and none at 7.24 Å", "energy_meV_per_magnetic_atom": -14.0}, {"order": "parallel spins", "energy_meV_per_magnetic_atom": 0}]}, "structure": {"cell": {"a": 12.108, "b": 7.289, "c": 7.273, "beta": 124.89}, "sites": [["Rb", "4i", 0.3858, 0, 0.6454], ["Cu", "2a", 0, 0, 0], ["Cu", "4e", 0.25, 0.25, 0], ["Co", "2c", 0, 0, 0.5], ["F", "4i", 0.0895, 0, 0.365], ["F", "4i", 0.3221, 0, 0.0492], ["F", "8j", 0.117, 0.2017, 0.6917], ["F", "8j", 0.1282, 0.1875, 0.0795]], "relaxed_in": "r²SCAN+U (U = 2.3 eV on Co)", "starting_structure": "a calculated one from the Alexandria database"}, "ground_state": {"method": "r²SCAN+U", "program": "dft", "energy_above_hull_meV_per_atom": 0}, "notes_on_the_results": {"notes": ["By their coarse meshes of k-points, the list's energies can be several meV off.", "The crystal's relaxation began in space group R-3m with 18 atoms in the primitive cell, and didn't keep that symmetry.", "Spins are opposed in all of the Cu1–Cu2 pairs at 3.53 Å and in all of the Co–Cu2 pairs at 3.62 Å.", "This is the lowest state found from 45 collinear starts. The list's distances and energies, per Cu or Co atom, are from rougher runs with fewer k-points, on one structure close to the final one. With the two compared states relaxed and with the full k-points, the best other state whose large spins aren't parallel lies 16.1 meV per Cu or Co atom higher. The list leaves out further states, from +16.2 up.", "The best other state has relaxed into a structure that differs from the ground state's by shifts of up to 0.15 Å. A start with parallel spins that is relaxed from there reaches no clearly lower form.", "The electrons with a U may settle in several states, and this is the lowest that a search found in this cell. The orbitals with a U have less symmetry than the starting structure, and the atoms were free to follow.", "It is a half-metal, with its gap in the minority spin.", "The crystal comes out as a metal with its U, which suits insulators: a U favours moments, and an order of charges or orbitals that would open a gap can be missed."]}}